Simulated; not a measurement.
{"formula": "CoSn2Br6", "space_group": "C2/c", "property": "Mössbauer parameters", "of": {"nucleus": "119Sn"}, "method": {"name": "r²SCAN+rVV10", "program": "dft", "known_error": "In our tests its isomer shifts missed 27 measured ones by 0.12 mm/s on average, and its splittings were typically a quarter off, and too large for tin(II)."}, "notes": ["The parameters are for atoms at rest. Velocities are for the γ ray of 23.87 keV. They are calculated without the U, on the structure and in the magnetic order that r²SCAN+U+rVV10 gave. The splitting has the sign of eQVzz, for the excited level's tabulated quadrupole moment Q of −132 mb (Stone, IAEA, INDC(NDS)-0833, 2021).", "The hyperfine field rests on the calculated magnetic order, leaves out its orbital and dipolar parts, and isn't given as a value. At Sb in Pd₂MnSb it was 15% too large (Phys. Rev. C 13, OSTI 7362589).", "The isomer shift is against CaSnO₃ or SnO₂, from the density at the nucleus by a straight line that is fitted to the measured shifts of 27 sites. How well it ranks similar crystals hasn't been tested.", "Spin–orbit coupling is left out, which can move the gradients at and beside Sn. In our tests it moved some heavy elements' by next to nothing, and Bi's in Bi₂Se₃ by over half.", "The gradients are those of the magnetic state, whose order, uneven filling of the orbitals or slight distortion can give a site a gradient or an asymmetry that the structure's symmetry forbids.", "The remaining notes are on the crystal's structure and ground state.", "In our tests on five chlorides and bromides, the gap in r²SCAN with a U was up to 1.5 eV too narrow.", "r²SCAN+U+rVV10 can choose the wrong magnetic order, or give one to a crystal that really has none."], "caution": "The crystal's structure or ground state is in some doubt; see the notes after the results.", "structure": {"cell": {"a": 12.863, "b": 17.904, "c": 6.062, "beta": 122.32}, "sites": [["Co", "4e", 0, 0.1773, 0.25], ["Sn", "8f", 0.1366, 0.4009, 0.1222], ["Br", "8f", 0.1106, 0.0946, 0.6247], ["Br", "8f", 0.1283, 0.246, 0.1381], ["Br", "8f", 0.1584, 0.4187, 0.5901]], "relaxed_in": "r²SCAN+U+rVV10 (U = 2.3 eV on Co)", "starting_structure": "a calculated one from the Alexandria database"}, "values": {"sites": {"Sn": {"isomer_shift_mm_per_s": 3.8, "quadrupole_splitting_mm_per_s": 0.7, "Vzz_1e21_V_per_m2": -8.48, "asymmetry": 0.09, "Vzz_axis": "at 41° to its shortest bond (to Br)", "contact_hyperfine_field_T": null}}}, "ground_state": {"method": "r²SCAN+U+rVV10", "program": "dft", "energy_above_hull_meV_per_atom": 68, "magnetic_order": "antiferromagnetic"}, "notes_on_the_results": {"notes": ["At Sn the calculation gives a contact hyperfine field of size 0.6 T.", "By Löwdin's projections, Sn's valence shell holds 1.90 s and 1.54 p electrons, of which the p orbital along the axis of Vzz holds 0.58 electrons, and the two across it 0.48 each on average. These counts move charge from anions to cations, so they compare only between sites with like neighbours, and to about 0.03 electron. In our tests an imbalance of under 0.2 electron followed the gradient poorly. In a few test crystals an s electron was worth about +3.6 mm/s of shift, and a p electron −0.4.", "The remaining notes are on the crystal's structure and ground state.", "The crystal's relaxation moved far from the starting structure.", "The electrons with a U may settle in several states, and this is the lowest that a search found in this cell."]}, "run_times": {"this_property": ["r²SCAN+rVV10 single point, 3 runs (18 atoms, spin-polarised): from 49 s (16 k-points) to 91 s (72 k-points) on 16 vCPUs (Intel Xeon), summing to 3.7 min.", "r²SCAN+rVV10 single point with electric field gradients (18 atoms, 72 k-points, spin-polarised): 66 s on 16 vCPUs (Intel Xeon).", "Together these used 77 vCPU-minutes."]}}